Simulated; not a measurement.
{"formula": "PbWO4", "space_group": "I4_1/a", "property": "relaxed structure and ground state", "method": {"name": "r²SCAN+D4", "program": "dft", "in_general": "The crystal is relaxed with density functional theory in a plane-wave PAW code, using r²SCAN+D4, with spin. That is r²SCAN, a meta-GGA functional, with the D4 correction for dispersion forces. DFT starts from a learned potential's guess (PET-MAD or PET-OMat) where that lies near the starting structure, and from the starting structure too where the guess goes far. A few collinear magnetic orders are tried wherever a moment survives, and the relaxation keeps the starting symmetry unless such an order lowers it. All this is at 0 K, for perfectly ordered crystals, without zero-point energy, spin–orbit coupling or a Hubbard U. D4 adds an attraction between pairs of atoms, whose strength goes by their elements, their numbers of neighbours and their estimated charges, and a term for triples. For many elements the pairs' strength can change abruptly with the number of neighbours, which put steps of up to 40 meV per atom in the energies of their measured crystals as we scaled the cells. Such steps turned up with Be, Na, Mg, K, Ca, Cr, Mn, Fe, Co, Ni, Rb, Sr, Tc, Ru, Pd, In, Sn, Cs, Ba, Eu, Re, Os, Tl and Pb, though seldom with some of them. Smaller ones, of up to about 7 meV per atom, also turned up with some of the other elements, most often Mo and W.", "caveats": ["Spin–orbit coupling, which is left out, may narrow this gap. In our tests on 186 insulators with lead, pooled over methods from PBE and r²SCAN to hybrids and G₀W₀, it took 0.3 eV off the gap in the median, and up to 1.4."]}, "notes": ["The dispersion term of r²SCAN+D4 can change abruptly with an atom's number of neighbours. As we scaled measured crystals' cells, this put steps of up to 13 meV per atom in the energies of some with Pb. We didn't check this crystal or its elements' references for such a step. One could make its cell and energy wrong."], "values": {"volume_Å3_per_atom": 15.04, "density_g_per_cm3": 8.37, "formation_energy_eV_per_atom": -2.119, "band_gap_eV": 3.67, "least_direct_gap_eV": 3.79, "magnetic_order": "none"}, "structure": {"origin_choice": 2, "cell": {"a": 5.483, "c": 12.008}, "sites": [["Pb", "4a", 0, 0.25, 0.125], ["W", "4b", 0, 0.25, 0.625], ["O", "16f", 0.1418, 0.019, 0.7075]], "relaxed_in": "r²SCAN+D4", "starting_structure": "a measured one from the Crystallography Open Database", "before_relaxation": {"space_group": "I4_1/a", "origin_choice": 2, "cell": {"a": 5.432, "c": 12.048}, "sites": [["Pb", "4a", 0, 0.25, 0.125], ["W", "4b", 0, 0.25, 0.625], ["O", "16f", 0.1416, 0.0158, 0.7092]]}}, "measured": ["Measured at 290 K: a = 5.432 Å and c = 12.048 Å (Chipaux et al., Journal of Alloys and Compounds, 2001; COD 9009813). The relaxed volume is 1.6% larger. In the measured cell, the relaxed fractional coordinates put every atom within 0.03 Å of its measured place."], "notes_on_the_results": {"notes": ["Relaxed PbWO₄: space group I4_1/a, 12 atoms in the primitive cell, 15.04 Å³ per atom, 8.37 g/cm³", "Neighbours: Pb has 8 O (4 at 2.61 and 4 at 2.65 Å) [PbO₈ triangular dodecahedron]. W has 4 O at 1.79 Å [WO₄ tetrahedron]. O has 1 W at 1.79 Å and 2 Pb at 2.61 and 2.65 Å. The shortest Pb–W distance is 3.88 Å.", "Formation energy: −2.119 eV per atom, from fcc Pb (space group Fm-3m), bcc W (space group Im-3m) and O₂ molecules.", "Magnetism: no moments survive from a start with parallel spins.", "Band gap (r²SCAN+D4): 3.67 eV, indirect, from a point near k = (0.34, 0.4, 0) to a point near k = (0.47, 0.01, 0). The least direct gap is 3.79 eV, at a point near k = (0.46, 0, 0). Spin–orbit coupling, which is left out, may narrow this gap. In our tests on 186 insulators with lead, pooled over methods from PBE and r²SCAN to hybrids and G₀W₀, it took 0.3 eV off the gap in the median, and up to 1.4. Here k is in the reciprocal axes of the conventional cell."]}, "run_times": {"this_calculation": ["r²SCAN+D4 single point (12 atoms, 75 k-points, spin-polarised): 13 s on 4 vCPUs (Intel Xeon).", "r²SCAN+D4 relaxation (12 atoms, 75 k-points, 7 steps): 19 s on 4 vCPUs (AMD EPYC).", "r²SCAN+D4 relaxation (12 atoms, 200 k-points, 2 steps): 6 s on 16 vCPUs (Intel Xeon).", "r²SCAN+D4 single point with band energies, 3 runs (12 atoms, 75 k-points): from 6 s (bands at 15 k-points) to 22 s (bands at 51 k-points) on 4 vCPUs (Intel Xeon), summing to 46 s.", "Together these used 6.8 vCPU-minutes."]}}